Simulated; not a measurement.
{"material": "amorphous Ta₄₄Al₃₆Hf₂₀ oxide", "family": "amorphous high-κ oxides", "design": {"base": "Ta", "second": "Al", "second_percent": 36, "third": "Hf", "third_percent": 20, "fourth": null, "fourth_percent": 0, "nitrogen": 0}, "nominal_atomic_percent": {"Al": 11.84, "Hf": 6.58, "O": 67.11, "Ta": 14.47}, "method": "The learned potential PET-MAD-S 1.6 cooled 6 melts of about 99 atoms (starting temperature 4100 to 4500 K) at 89 to 99 K/ps, with its pressure corrected to DFT's, to 45% of their starting temperature, and then to 300 K in a few ps. r²SCAN+rVV10 then relaxed each glass's atoms and volume at 0 K. Springs kept the hot anions from pairing. So fast a quench leaves more disorder than a real glass has, and the composition may really crystallise or unmix. VASP then calculated the cells in r²SCAN+rVV10 at one k-point, without spin. A cell counts as relaxed if no force is over 0.15 eV/Å. A learned potential proposes how the ions follow a strain or a field, and directions in which it slides are pinned. That can leave one cell's modulus a fifth too high. The moduli are Voigt's averages, an upper bound. Neighbours are counted within 1.32 times the cation's usual distance to its three nearest anions, and their means are over the cations. The mean bond length averages each kind of bond's median. The formation energy is from the elements' crystals and molecules, whose runs had their own cutoff and k-meshes, with no correction. The electrons' responses are plain r²SCAN's. The spectrum is of independent electrons on a finer mesh, with the empty bands raised by HSE06's shift. Tauc's line is fitted where α is 30,000 to 200,000 per cm, and no gap is given where it ends well below the cells' lowest transitions. The index is at 633 nm, from ε∞ in a finite field, with that spectrum's dispersion.", "check_against_measurements": {"summary": "Against measurements on dense films and bulk glasses of oxides and oxynitrides, this method's mean error, and its root-mean-square error in a change, were: density 1% low and 5% (45 cases); Young's modulus 18% low and 21% (29 cases); index 1% high and 3% (34 cases); dielectric constant κ 3% low and 37% (76 cases); Tauc gap 13% low and 23% (31 cases, and 1 with no value). Over amorphous materials of all sorts, they were 1% high and 2% for 50 bond lengths, and 1% high and 13% for 53 coordination numbers. No formation energy or thermal conductivity was compared.", "properties": {"density": {"bar": "met", "least_change_taken_as_resolved": "12%"}, "Young's modulus": {"bar": "missed, with an error in a change of 21% (23% among films), against a bar of 11% and 64% for predicting no change", "least_change_taken_as_resolved": "26%"}, "refractive index": {"bar": "missed, with an error in a change of 4.1% among films, against a bar of 3.5% and 19% for predicting no change", "least_change_taken_as_resolved": "7%"}, "dielectric constant κ": {"bar": "missed, with an error in a change of 37% (45% among films), against a bar of 15% and 90% for predicting no change", "least_change_taken_as_resolved": "57%"}, "Tauc gap": {"bar": "missed, with an error in a change of 23%, against a bar of 9% and 39% for predicting no change", "least_change_taken_as_resolved": "26%"}, "mean bond length": {"bar": "missed, with an error in a change of 2.7% among films, against a bar of 2% and 22% for predicting no change", "least_change_taken_as_resolved": "4%"}, "mean coordination number": {"bar": "missed, with an error in a change of 13% (15% among films), against a bar of 10% and 69% for predicting no change", "least_change_taken_as_resolved": "17%"}}}, "density_g_per_cm3": {"mean": 6.707, "standard_error": 0.064, "cells": 6}, "youngs_modulus_gpa": {"mean": 102.917, "standard_error": 4.992, "cells": 5}, "refractive_index": {"mean": 1.959, "standard_error": 0.014, "cells": 4}, "static_dielectric_constant": {"mean": 13.824, "standard_error": 0.267, "cells": 4}, "tauc_gap_ev": {"mean": 4.842, "standard_error": 0.061, "cells": 4}, "mean_coordination": {"mean": 5.359, "standard_error": 0.029, "cells": 6}, "mean_bond_length_angstrom": {"mean": 1.944, "standard_error": 0.003, "cells": 6}, "formation_energy_ev_per_atom": {"mean": -3.198, "standard_error": 0.008, "cells": 6}, "reuss_lower_bound_on_youngs_modulus_gpa": 83.882, "neighbours": {"Al": {"O": {"number": 4.543, "median_distance_angstrom": 1.802}}, "Hf": {"O": {"number": 6.333, "median_distance_angstrom": 2.1}}, "O": {"Al": {"number": 0.799, "median_distance_angstrom": 1.802}, "Hf": {"number": 0.621, "median_distance_angstrom": 2.1}, "Ta": {"number": 1.206, "median_distance_angstrom": 1.957}}, "Ta": {"O": {"number": 5.581, "median_distance_angstrom": 1.957}}}, "spectrum": {"note": "Near and below the gap it includes the defect states that so fast a quench leaves.", "photon_energy_ev": [3.8, 4.3, 4.8, 5.3, 5.8, 6.3, 6.8, 7.3, 7.8], "epsilon_2": [0.0, 0.0, 0.031, 0.302, 1.134, 2.319, 3.424, 3.998, 4.042]}, "notes_on_the_results": {"remarks": ["Cell 4 gave no elastic constants. They came out unstable, which this method's noise can cause.", "HSE06's highest filled and lowest empty levels at Γ, which may be a defect's, lie 4.46, 4.62, 4.88, 4.66 eV apart in the cells. It puts the six levels on each side of the gap 1.10 eV further apart, on average, than r²SCAN does.", "Tauc's line is fitted to the cells' mean r²SCAN spectrum of independent electrons, raised by that much, where α is 30,000 to 200,000 cm⁻¹. α first reaches 10,000 cm⁻¹ at 5.00 eV and 100,000 cm⁻¹ at 5.65 eV.", "The cells' own indices are 1.957, 1.924, 1.962, 1.993, and those cells' mean density is 6.767 g/cm³."]}, "run_times": ["melt and quench on the learned potential PET-MAD-S 1.6 (with VASP's single points, to correct its pressure), 6 runs (97 to 100 atoms): 6,349 to 11,563 s each on 4 vCPUs (AMD EPYC).", "r²SCAN+rVV10 relaxation in VASP, 6 runs (97 to 100 atoms): 601 to 2,305 s each on 16 vCPUs (AMD EPYC, Intel Xeon).", "r²SCAN response to a field in VASP, 4 runs (97 to 100 atoms): 827 to 2,444 s each on 16 vCPUs (AMD EPYC, Intel Xeon).", "r²SCAN+rVV10 force constants in VASP, 4 runs (97 to 100 atoms): 513 to 740 s each on 16 vCPUs (AMD EPYC, Intel Xeon).", "r²SCAN+rVV10 elastic constants in VASP, 5 runs (98 to 100 atoms): 1,021 to 1,657 s each on 16 vCPUs (AMD EPYC).", "HSE06 levels in VASP, 4 runs (97 to 100 atoms): 217 to 256 s each on 16 vCPUs (AMD EPYC).", "r²SCAN optical spectrum in VASP, 4 runs (97 to 100 atoms): 648 to 875 s each on 16 vCPUs (AMD EPYC).", "r²SCAN+rVV10 elastic constants in VASP, with no result: 1,369 s on 16 vCPUs (AMD EPYC)."]}